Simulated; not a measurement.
{"formula": "Mg5Rh4Ir", "space_group": "P4/mmm", "property": "Bader charges", "method": {"name": "r²SCAN, with Bader's analysis of the density", "program": "our DFT code", "known_error": "In our tests on over 100 crystals, our DFT code's and VASP's mean charges of an element differed by 0.01 e in the median, and by about 0.3 e at most, in perchlorates, where our DFT code's match a calculation with all the electrons."}, "notes": ["Sites are numbered by element in the order of the structure's list, and are given only where an element's atoms differ by 0.05 e or more.", "A Bader charge is not an oxidation state: in a salt it's usually smaller, and in an alloy it also counts how the atoms share the space.", "Our own script averages the atoms' charges, and gives any maximum of the density on a bond between two like atoms of a non-metal or metalloid to those atoms.", "Electrons between the atoms, as in an electride, count as an atom's unless the density has a maximum there.", "The values leave out spin–orbit coupling."], "values": {"mean_charges_e": {"Mg": 1.59, "Rh": -1.55, "Ir": -1.75}, "charges_of_unlike_sites_e": {"Rh1": -1.59, "Rh2": -1.52}, "mean_basin_volumes_Å3": {"Mg": 5.0, "Rh": 24.2, "Ir": 25.6}}, "structure": {"cell": {"a": 3.089, "c": 15.463}, "sites": [["Mg", "1a", 0, 0, 0], ["Mg", "2g", 0, 0, 0.1999], ["Mg", "2g", 0, 0, 0.3997], ["Rh", "2h", 0.5, 0.5, 0.1003], ["Rh", "2h", 0.5, 0.5, 0.2996], ["Ir", "1d", 0.5, 0.5, 0.5]], "relaxed_in": "r²SCAN", "starting_structure": "a calculated one from the Alexandria database"}, "ground_state": {"method": "r²SCAN", "program": "our DFT code", "energy_above_hull_meV_per_atom": 20, "magnetic_order": "none"}, "run_times": {"this_property": ["Our DFT code, r²SCAN single point with Bader charges (10 atoms, 576 k-points): 18 s on 4 vCPUs (AMD EPYC)."]}}